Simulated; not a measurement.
{"series": "dissociative adsorption, as the face changes (reaction: NH₃(g) → NH₂* + H*; crystal: Si; cover of the other sites: none)", "what_changes": "the face", "about": "These values are gathered from the members' own records, and the series may have further members that aren't given here. A pair of members is compared in the methods that have both. The methods disagree on it if two put it in opposite orders, each by more than any stated margin, and it's otherwise too close to tell if one is within that margin. Signs are counted likewise. A percentage is null where the mean size is within the margin. Agreement between methods doesn't show that they're right.", "quantities": [{"quantity": "the barrier from the lowest earlier minimum on the surface to the saddle, in eV", "methods_and_checks": ["Plane-wave PAW DFT on slabs in the DFT code, with no zero-point terms. A learned potential proposed the structures, r²SCAN+rVV10 converged them, and any other method is a single point on those. This sort of step missed our check against measurements. Against 3 measured activation energies of hydrides' and HCl's sticking on Si(001) and Ge(001), with zero-point terms added and the lowest of our mechanisms for each, r²SCAN+rVV10 was off by 0.33 eV on average (98% of their mean size), and too low in each. On the same structures the error was 0.26 eV (77%) in HSE06-D3(BJ), 0.21 eV (62%) in rev-vdW-DF2, 0.19 eV (57%) in RPBE. An apparent activation energy of sticking is only a rough measure of the saddle's energy from the gas. RPBE has no dispersion term, so can put a state that dispersion binds, as it does a large adsorbed molecule, far too high. The methods' agreement is therefore also counted without it."], "members": [{"member": "(001)-2×1 with rebonded SB steps, at two neighbouring rebonded atoms at a step's foot (bare Si and bare Si)", "note": "Its own record lists a doubt.", "r²SCAN+rVV10": 0.62, "HSE06-D3(BJ)": 0.78, "rev-vdW-DF2": 0.68, "RPBE": 0.74}, {"member": "(001)-2×1, at the two atoms of one dimer (bare Si and bare Si)", "r²SCAN+rVV10": 1.0, "HSE06-D3(BJ)": 1.12, "rev-vdW-DF2": 0.96, "RPBE": 0.98}], "agreement": {"margin": 0.03, "all methods but RPBE": {"on_each_member's_sign": {"agree": 2, "disagree": 0}, "on_each_pair's_order": {"agree": 1, "disagree": 0}}, "all methods": {"on_each_member's_sign": {"agree": 2, "disagree": 0}, "on_each_pair's_order": {"agree": 1, "disagree": 0}}, "HSE06-D3(BJ) against r²SCAN+rVV10": {"on_each_member's_sign": {"agree": 2, "disagree": 0}, "on_each_pair's_order": {"agree": 1, "disagree": 0}, "mean_difference": 0.14, "mean_absolute_difference_as_percent_of_the_mean_size": 17.3, "mean_absolute_difference_in_changes_between_members_as_percent_of_their_mean_size": 10.5}, "rev-vdW-DF2 against r²SCAN+rVV10": {"on_each_member's_sign": {"agree": 2, "disagree": 0}, "on_each_pair's_order": {"agree": 1, "disagree": 0}, "mean_difference": 0.01, "mean_absolute_difference_as_percent_of_the_mean_size": 6.2, "mean_absolute_difference_in_changes_between_members_as_percent_of_their_mean_size": 26.3}, "RPBE against r²SCAN+rVV10": {"on_each_member's_sign": {"agree": 2, "disagree": 0}, "on_each_pair's_order": {"agree": 1, "disagree": 0}, "mean_difference": 0.05, "mean_absolute_difference_as_percent_of_the_mean_size": 8.6, "mean_absolute_difference_in_changes_between_members_as_percent_of_their_mean_size": 36.8}}}, {"quantity": "the largest rise on the whole way from the reactants to the products, any desorption included, in eV", "methods_and_checks": ["Plane-wave PAW DFT on slabs in the DFT code, with no zero-point terms. A learned potential proposed the structures, r²SCAN+rVV10 converged them, and any other method is a single point on those. This sort of step missed our check against measurements. Against 3 measured activation energies of hydrides' and HCl's sticking on Si(001) and Ge(001), with zero-point terms added and the lowest of our mechanisms for each, r²SCAN+rVV10 was off by 0.33 eV on average (98% of their mean size), and too low in each. On the same structures the error was 0.26 eV (77%) in HSE06-D3(BJ), 0.21 eV (62%) in rev-vdW-DF2, 0.19 eV (57%) in RPBE. An apparent activation energy of sticking is only a rough measure of the saddle's energy from the gas. RPBE has no dispersion term, so can put a state that dispersion binds, as it does a large adsorbed molecule, far too high. The methods' agreement is therefore also counted without it."], "members": [{"member": "(001)-2×1 with rebonded SB steps, at two neighbouring rebonded atoms at a step's foot (bare Si and bare Si)", "note": "Its own record lists a doubt.", "r²SCAN+rVV10": 0.62, "HSE06-D3(BJ)": 0.78, "rev-vdW-DF2": 0.68, "RPBE": 0.74}, {"member": "(001)-2×1, at the two atoms of one dimer (bare Si and bare Si)", "r²SCAN+rVV10": 1.0, "HSE06-D3(BJ)": 1.12, "rev-vdW-DF2": 0.96, "RPBE": 0.98}], "agreement": {"margin": 0.03, "all methods but RPBE": {"on_each_member's_sign": {"agree": 2, "disagree": 0}, "on_each_pair's_order": {"agree": 1, "disagree": 0}}, "all methods": {"on_each_member's_sign": {"agree": 2, "disagree": 0}, "on_each_pair's_order": {"agree": 1, "disagree": 0}}, "HSE06-D3(BJ) against r²SCAN+rVV10": {"on_each_member's_sign": {"agree": 2, "disagree": 0}, "on_each_pair's_order": {"agree": 1, "disagree": 0}, "mean_difference": 0.14, "mean_absolute_difference_as_percent_of_the_mean_size": 17.3, "mean_absolute_difference_in_changes_between_members_as_percent_of_their_mean_size": 10.5}, "rev-vdW-DF2 against r²SCAN+rVV10": {"on_each_member's_sign": {"agree": 2, "disagree": 0}, "on_each_pair's_order": {"agree": 1, "disagree": 0}, "mean_difference": 0.01, "mean_absolute_difference_as_percent_of_the_mean_size": 6.2, "mean_absolute_difference_in_changes_between_members_as_percent_of_their_mean_size": 26.3}, "RPBE against r²SCAN+rVV10": {"on_each_member's_sign": {"agree": 2, "disagree": 0}, "on_each_pair's_order": {"agree": 1, "disagree": 0}, "mean_difference": 0.05, "mean_absolute_difference_as_percent_of_the_mean_size": 8.6, "mean_absolute_difference_in_changes_between_members_as_percent_of_their_mean_size": 36.8}}}, {"quantity": "the saddle's energy from the gas, in eV", "methods_and_checks": ["Plane-wave PAW DFT on slabs in the DFT code, with no zero-point terms. A learned potential proposed the structures, r²SCAN+rVV10 converged them, and any other method is a single point on those. This sort of step missed our check against measurements. Against 3 measured activation energies of hydrides' and HCl's sticking on Si(001) and Ge(001), with zero-point terms added and the lowest of our mechanisms for each, r²SCAN+rVV10 was off by 0.33 eV on average (98% of their mean size), and too low in each. On the same structures the error was 0.26 eV (77%) in HSE06-D3(BJ), 0.21 eV (62%) in rev-vdW-DF2, 0.19 eV (57%) in RPBE. An apparent activation energy of sticking is only a rough measure of the saddle's energy from the gas. RPBE has no dispersion term, so can put a state that dispersion binds, as it does a large adsorbed molecule, far too high. The methods' agreement is therefore also counted without it."], "members": [{"member": "(001)-2×1 with rebonded SB steps, at two neighbouring rebonded atoms at a step's foot (bare Si and bare Si)", "note": "Its own record lists a doubt.", "r²SCAN+rVV10": -1.05, "HSE06-D3(BJ)": -0.95, "rev-vdW-DF2": -0.82, "RPBE": -0.41}, {"member": "(001)-2×1, at the two atoms of one dimer (bare Si and bare Si)", "r²SCAN+rVV10": -0.66, "HSE06-D3(BJ)": -0.53, "rev-vdW-DF2": -0.52, "RPBE": -0.11}], "agreement": {"margin": 0.03, "all methods but RPBE": {"on_each_member's_sign": {"agree": 2, "disagree": 0}, "on_each_pair's_order": {"agree": 1, "disagree": 0}}, "all methods": {"on_each_member's_sign": {"agree": 2, "disagree": 0}, "on_each_pair's_order": {"agree": 1, "disagree": 0}}, "HSE06-D3(BJ) against r²SCAN+rVV10": {"on_each_member's_sign": {"agree": 2, "disagree": 0}, "on_each_pair's_order": {"agree": 1, "disagree": 0}, "mean_difference": 0.115, "mean_absolute_difference_as_percent_of_the_mean_size": 13.5, "mean_absolute_difference_in_changes_between_members_as_percent_of_their_mean_size": 7.7}, "rev-vdW-DF2 against r²SCAN+rVV10": {"on_each_member's_sign": {"agree": 2, "disagree": 0}, "on_each_pair's_order": {"agree": 1, "disagree": 0}, "mean_difference": 0.185, "mean_absolute_difference_as_percent_of_the_mean_size": 21.6, "mean_absolute_difference_in_changes_between_members_as_percent_of_their_mean_size": 23.1}, "RPBE against r²SCAN+rVV10": {"on_each_member's_sign": {"agree": 2, "disagree": 0}, "on_each_pair's_order": {"agree": 1, "disagree": 0}, "mean_difference": 0.595, "mean_absolute_difference_as_percent_of_the_mean_size": 69.6, "mean_absolute_difference_in_changes_between_members_as_percent_of_their_mean_size": 23.1}}}, {"quantity": "the adsorption energy, in eV", "methods_and_checks": ["Plane-wave PAW DFT on slabs in the DFT code, with no zero-point terms. A learned potential proposed the structures, r²SCAN+rVV10 converged them, and any other method is a single point on those. This sort of step missed our check against measurements. Against 3 measured activation energies of hydrides' and HCl's sticking on Si(001) and Ge(001), with zero-point terms added and the lowest of our mechanisms for each, r²SCAN+rVV10 was off by 0.33 eV on average (98% of their mean size), and too low in each. On the same structures the error was 0.26 eV (77%) in HSE06-D3(BJ), 0.21 eV (62%) in rev-vdW-DF2, 0.19 eV (57%) in RPBE. An apparent activation energy of sticking is only a rough measure of the saddle's energy from the gas. RPBE has no dispersion term, so can put a state that dispersion binds, as it does a large adsorbed molecule, far too high. The methods' agreement is therefore also counted without it."], "members": [{"member": "(001)-2×1 with rebonded SB steps, at two neighbouring rebonded atoms at a step's foot (bare Si and bare Si)", "note": "Its own record lists a doubt.", "r²SCAN+rVV10": -1.67, "HSE06-D3(BJ)": -1.73, "rev-vdW-DF2": -1.5, "RPBE": -1.15}, {"member": "(001)-2×1, at the two atoms of one dimer (bare Si and bare Si)", "r²SCAN+rVV10": -1.66, "HSE06-D3(BJ)": -1.65, "rev-vdW-DF2": -1.48, "RPBE": -1.09}], "agreement": {"margin": 0.03, "all methods but RPBE": {"on_each_member's_sign": {"agree": 2, "disagree": 0}, "on_each_pair's_order": {"agree": 0, "disagree": 0, "too_close_to_tell": 1}}, "all methods": {"on_each_member's_sign": {"agree": 2, "disagree": 0}, "on_each_pair's_order": {"agree": 0, "disagree": 0, "too_close_to_tell": 1}}, "HSE06-D3(BJ) against r²SCAN+rVV10": {"on_each_member's_sign": {"agree": 2, "disagree": 0}, "on_each_pair's_order": {"agree": 0, "disagree": 0, "too_close_to_tell": 1}, "mean_difference": -0.025, "mean_absolute_difference_as_percent_of_the_mean_size": 2.1, "mean_absolute_difference_in_changes_between_members_as_percent_of_their_mean_size": null}, "rev-vdW-DF2 against r²SCAN+rVV10": {"on_each_member's_sign": {"agree": 2, "disagree": 0}, "on_each_pair's_order": {"agree": 0, "disagree": 0, "too_close_to_tell": 1}, "mean_difference": 0.175, "mean_absolute_difference_as_percent_of_the_mean_size": 10.5, "mean_absolute_difference_in_changes_between_members_as_percent_of_their_mean_size": null}, "RPBE against r²SCAN+rVV10": {"on_each_member's_sign": {"agree": 2, "disagree": 0}, "on_each_pair's_order": {"agree": 0, "disagree": 0, "too_close_to_tell": 1}, "mean_difference": 0.545, "mean_absolute_difference_as_percent_of_the_mean_size": 32.7, "mean_absolute_difference_in_changes_between_members_as_percent_of_their_mean_size": null}}}, {"quantity": "the reaction energy, in eV", "methods_and_checks": ["Plane-wave PAW DFT on slabs in the DFT code, with no zero-point terms. A learned potential proposed the structures, r²SCAN+rVV10 converged them, and any other method is a single point on those. This sort of step missed our check against measurements. Against 3 measured activation energies of hydrides' and HCl's sticking on Si(001) and Ge(001), with zero-point terms added and the lowest of our mechanisms for each, r²SCAN+rVV10 was off by 0.33 eV on average (98% of their mean size), and too low in each. On the same structures the error was 0.26 eV (77%) in HSE06-D3(BJ), 0.21 eV (62%) in rev-vdW-DF2, 0.19 eV (57%) in RPBE. An apparent activation energy of sticking is only a rough measure of the saddle's energy from the gas. RPBE has no dispersion term, so can put a state that dispersion binds, as it does a large adsorbed molecule, far too high. The methods' agreement is therefore also counted without it."], "members": [{"member": "(001)-2×1 with rebonded SB steps, at two neighbouring rebonded atoms at a step's foot (bare Si and bare Si)", "note": "Its own record lists a doubt.", "r²SCAN+rVV10": -2.61, "HSE06-D3(BJ)": -2.52, "rev-vdW-DF2": -2.31, "RPBE": -1.94}, {"member": "(001)-2×1, at the two atoms of one dimer (bare Si and bare Si)", "r²SCAN+rVV10": -2.37, "HSE06-D3(BJ)": -2.25, "rev-vdW-DF2": -2.1, "RPBE": -1.71}], "agreement": {"margin": 0.03, "all methods but RPBE": {"on_each_member's_sign": {"agree": 2, "disagree": 0}, "on_each_pair's_order": {"agree": 1, "disagree": 0}}, "all methods": {"on_each_member's_sign": {"agree": 2, "disagree": 0}, "on_each_pair's_order": {"agree": 1, "disagree": 0}}, "HSE06-D3(BJ) against r²SCAN+rVV10": {"on_each_member's_sign": {"agree": 2, "disagree": 0}, "on_each_pair's_order": {"agree": 1, "disagree": 0}, "mean_difference": 0.105, "mean_absolute_difference_as_percent_of_the_mean_size": 4.2, "mean_absolute_difference_in_changes_between_members_as_percent_of_their_mean_size": 12.5}, "rev-vdW-DF2 against r²SCAN+rVV10": {"on_each_member's_sign": {"agree": 2, "disagree": 0}, "on_each_pair's_order": {"agree": 1, "disagree": 0}, "mean_difference": 0.285, "mean_absolute_difference_as_percent_of_the_mean_size": 11.4, "mean_absolute_difference_in_changes_between_members_as_percent_of_their_mean_size": 12.5}, "RPBE against r²SCAN+rVV10": {"on_each_member's_sign": {"agree": 2, "disagree": 0}, "on_each_pair's_order": {"agree": 1, "disagree": 0}, "mean_difference": 0.665, "mean_absolute_difference_as_percent_of_the_mean_size": 26.7, "mean_absolute_difference_in_changes_between_members_as_percent_of_their_mean_size": 4.2}}}]}